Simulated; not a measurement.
{"formula": "La2Co3", "space_group": "P-3m1", "property": "orbital make-up of the electronic states", "method": {"name": "r²SCAN+rVV10, with Löwdin's projections of the states", "program": "our DFT code", "known_error": "In our tests on 61 crystals, our DFT code and VASP agreed within 0.05 eV on a centre and 1 point on a share nine times in ten, but another choice of orbitals often changes a share by 10 to 60% of itself, and typically moves a centre by 0.1 eV, or by 0.3 for an early metal's d and 0.7 for a metal's p."}, "notes": ["Our DFT code projects the states on free atoms' orbitals, made orthogonal by Löwdin's method, and our own script averages over energy, so counts and shares are approximate.", "The remaining notes are on the crystal's structure and ground state.", "r²SCAN puts the magnetic metals Cr, Fe and Co too low in energy beside many of their compounds, so one that has been made can seem unstable, most of all where that element is among its competing phases.", "r²SCAN+rVV10 can give a metal moments that are too large, or that the real one lacks, and can choose the wrong order."], "caution": "The crystal's structure or ground state is in some doubt; see the notes after the results.", "values": {"filled_shells": null, "shares_at_the_fermi_level_percent": null}, "structure": {"cell": {"a": 4.066, "c": 7.943}, "sites": [["La", "2d", "1/3", "2/3", 0.3027], ["Co", "1a", 0, 0, 0], ["Co", "2d", "1/3", "2/3", 0.9601]], "relaxed_in": "r²SCAN+rVV10", "starting_structure": "a calculated one from the Alexandria database"}, "ground_state": {"method": "r²SCAN+rVV10", "program": "our DFT code", "energy_above_hull_meV_per_atom": 37, "magnetic_order": "ferromagnetic"}, "notes_on_the_results": {"notes": ["A run for this analysis departs from the ground state's: a moment differs by 0.18 μB. So one of the two isn't converged, or they are in different states. For that reason its figures, which follow, don't count as the crystal's values. Filled states per atom, of the shells that this analysis covers, with their centre, and in brackets their mean energies around the 10% and the 90% mark: La 5d, 2.3 electrons at −1.55 eV (−4.08 to −0.18); La 4f, 0.1 electrons at −1.51 eV (−3.74 to −0.13); Co 3d, 7.7 electrons at −2.70 eV (−4.49 to −1.11). Energies are from the Fermi level, and states are counted down to −12 eV, or −17 for La 5d. A shell may have gaps between its marks, and a little weight in a distant band can pull either one far out. The d shell of La is wide enough to take in part of its neighbours' states, so its count can be too high. The f shell of La is empty in the free atom, so what is counted in it is mixed in from other states, and depends much on the projection.", "A run for this analysis departs from the ground state's: a moment differs by 0.18 μB. So one of the two isn't converged, or they are in different states. For that reason its figures, which follow, don't count as the crystal's values. States at the Fermi level, per eV and per atom of each element: La 5d 0.688, La 4f 0.070 and Co 3d 0.430. So the states there are 41% La 5d, 4% La 4f, 38% Co 3d and 17% in other orbitals. The d shell of La is wide enough to take in part of its neighbours' states, so its share can be too high. The f shell of La is empty in the free atom, so its share depends much on the projection. All the states, of both spins, per eV and atom: 0.678 at the Fermi level. Below it they average 1.066 over 0.3 eV and 0.954 over 1.5 eV, and above it 0.981 and 1.289. Averaged over about 0.1 eV, the curve that gives those means has 1.230 at its own Fermi level, so the figures at the Fermi level depend much on how the states are smeared and sampled. Within 1.5 eV of the Fermi level, and averaged over about 0.1 eV, that density is highest (2.09) at +0.95 eV. It is lowest (0.62) at −0.50 eV.", "The remaining notes are on the crystal's structure and ground state.", "The crystal's strongest bonds, judged by their lengths, formed layers before its relaxation, and now form a three-dimensional network.", "Another structure of this formula, a measured one (COD 1524411) in space group Cmce, lies 5 meV per atom below the crystal."]}, "run_times": {"this_property": ["Our DFT code, r²SCAN+rVV10 single point with density of states, 2 runs (5 atoms, 3,249-point k-mesh for the density of states, spin-polarised): 39 s (500 k-points) and 62 s (1,575 k-points) on 16 vCPUs (AMD EPYC)."]}}